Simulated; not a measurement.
{"formula": "Se", "space_group": "P3_121", "property": "Bader charges", "method": {"name": "r²SCAN+rVV10, with Bader's analysis of the density", "program": "our DFT code", "known_error": "In our tests on over 100 crystals, our DFT code's and VASP's mean charges of an element differed by 0.01 e in the median, and by about 0.3 e at most, in perchlorates, where our DFT code's match a calculation with all the electrons."}, "notes": ["A Bader charge is not an oxidation state: in a salt it's usually smaller, and in an alloy it also counts how the atoms share the space.", "Our own script averages the atoms' charges, and gives any maximum of the density on a bond between two like atoms of a non-metal or metalloid to those atoms."], "caution": "The crystal's structure or ground state is in some doubt; see the notes after the results.", "values": {"mean_charges_e": {"Se": 0.0}, "mean_basin_volumes_Å3": {"Se": 26.9}}, "structure": {"cell": {"a": 4.299, "c": 5.036}, "sites": [["Se", "3a", 0.2282, 0, "1/3"]], "relaxed_in": "r²SCAN+rVV10", "starting_structure": "a measured one from the Crystallography Open Database"}, "ground_state": {"method": "r²SCAN+rVV10", "program": "our DFT code", "energy_above_hull_meV_per_atom": 0, "magnetic_order": "none"}, "notes_on_the_results": {"notes": ["The remaining notes are on the crystal's structure and ground state.", "At its size, the gap in r²SCAN+rVV10 is typically 20 to 40% too narrow, by our tests, and can be under half the real one."]}, "run_times": {"this_property": ["Our DFT code, r²SCAN+rVV10 single point with Bader charges (3 atoms, 486 k-points): 5 s on 4 vCPUs (AMD EPYC)."]}}